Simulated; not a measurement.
{"formula": "SrZrO3", "space_group": "Pnma", "property": "point defect", "of": {"defect": "Zr on Sr's site"}, "method": {"name": "r²SCAN supercell at one k-point, searched from several starting structures in PBEsol, corrected for its size, and set against HSE06's band edges, with the energies of the states that are stable or nearly so from a larger supercell of 200 atoms", "program": "VASP 6.6.1, with our DFT code for the band edges and the permittivity, and pydefect 0.10.1 for the correction", "known_error": "This sort of defect wasn't checked systematically, but donors' levels deeper than 0.1 eV were 0.4 eV from measured ones on average, and anion vacancies' 0.6 eV; formation energies were 0.5 eV off for Schottky and Frenkel pairs, nearly all in halides, and a like calculation of neutral oxygen vacancies was 0.8 eV off; those tests had no larger supercell."}, "notes": ["Charges from +2 to 0 were calculated, in a supercell of 80 atoms whose images lie 11.6 Å apart. There, at one mean-value k-point, away from Γ, VASP relaxed 16 defect structures with PBEsol, and then, with r²SCAN, the best at each charge that the defect held. A relaxation stops, often at its first step in the second functional, once it is predicted to gain under 4 meV more in the first or 8 meV in the second, and that gain is counted. One that runs out of steps may have up to 50 meV left. The size correction (after Kumagai and Oba) uses a static permittivity of 33 to 38 by axis.", "Where Zr has a partly filled d or f shell, its levels are less sure, since r²SCAN misplaces such a shell.", "Each charge's spin was chosen at a k-point that splits degenerate levels, and in PBEsol unless another came close there, so a higher one may be the true one. Only the nearest neighbours are listed, so longer bonds may be left out. HSE06 often makes so wide a gap too narrow, by a few tenths of an eV or, in the widest, by over 2 eV, so levels may lie further from one edge or both than is given, and one just inside the true gap may be missed. The edges' error also passes into the formation energies of charged states, and of those with a shallow or localised carrier.", "The remaining notes are on the crystal's structure and ground state.", "The gap in r²SCAN is typically 20 to 30% too narrow, by our tests."], "caution": "Some of these results are doubtful; see the notes after them.", "structure": {"cell": {"a": 5.839, "b": 8.209, "c": 5.794}, "sites": [["Sr", "4c", 0.0303, 0.25, 0.4933], ["Zr", "4a", 0, 0, 0], ["O", "4c", 0.4814, 0.25, 0.5744], ["O", "8d", 0.2147, 0.5393, 0.7145]], "relaxed_in": "r²SCAN", "starting_structure": "a measured one from the Crystallography Open Database"}, "values": {"host_band_gap_eV": 5.31, "stable_charges": [2, 1, 0], "further_charges_may_be_stable": true, "transition_levels": [{"charges": "+2/+1", "above_valence_band_eV": 4.74, "below_conduction_band_eV": 0.57, "kind": "electron localised at the defect"}, {"charges": "+1/0", "above_valence_band_eV": null, "below_conduction_band_eV": null}], "formation_energy_with_fermi_level_at_valence_band_top_eV": {"+2": -7.34, "+1": -2.6, "0": null}, "formation_energy_with_fermi_level_in_mid_gap_eV": -2.03, "growth_for_these_energies": {"favours_the_defect": "most", "chemical_potentials_from_elements_at_0_K_eV": {"Zr": -0.37, "Sr": -1.27}, "in_equilibrium_with": ["solid Sr₂Zr₇O₁₆ from the Materials Project", "solid ZrO (structure by analogy)"]}, "opposite_growth": {"chemical_potentials_from_elements_at_0_K_eV": {"Zr": -9.81, "Sr": -4.85}, "in_equilibrium_with": ["O₂ gas at 1000 K and 1 bar", "solid SrO from the Materials Project"], "adds_to_formation_energy_eV": 5.86}, "unpaired_electrons": {"+2": 0, "+1": 1}, "capture_of_a_carrier": {"charge_before": 1, "captures": "hole", "zero_phonon_line_eV": 4.74, "relaxation_energy_eV": 1.08, "mean_phonon_energy_meV": 56, "huang_rhys_factor": 19.2, "classical_barrier_to_nonradiative_capture_eV": 3.1, "emission_peak_if_radiative_eV": 3.66, "emission_width_at_300_K_eV": 0.65}}, "ground_state": {"method": "r²SCAN", "program": "our DFT code", "energy_above_hull_meV_per_atom": 0, "magnetic_order": "none"}, "notes_on_the_results": {"notes": ["Aligned by the mean electrostatic potential, HSE06's valence-band top lies 0.74 eV below r²SCAN's, and its conduction-band bottom 0.29 eV above r²SCAN's, whose gap is 4.28 eV with the supercell's settings. Unless it is said below, a deep level stays put while those edges move, so its depth changes by that edge's shift.", "With r²SCAN, VASP also relaxed the states that are stable or nearly so in a larger supercell, of 200 atoms whose images lie 15.4 Å apart, and corrected them likewise. That changed their energies by −0.16 eV at +2, −0.06 eV at +1 with the electron trapped, −0.07 eV at +1 with the electron trapped in another way and +0.04 eV at 0. The results include those changes, while the structures, the relaxation that follows a capture and any other state's energy are the first cell's. Counting from the valence-band top, the first cell alone gave (+2/+1) at 4.64 eV; (+1/0) unsettled at 5.27 eV. A still larger cell might move the formation energy by up to as much again, either way.", "At the level (+2/+1) the electron is localised on a single Zr (one with 6 O neighbours). Its energy is taken from the orbital that it fills, in the distorted cell with that orbital empty, since r²SCAN would spread it out, and moves with the conduction-band bottom from r²SCAN to HSE06. The level (+1/0) isn't given: a further electron may well be held like the one before it, but this method can't show how deeply. It isn't known whether the defect can turn negative.", "At a charge of +2, it has 8 O at 2.15 to 3.04 Å, where Sr had 8 O at 2.52 to 2.91 Å, and lies 0.3 Å off the site. At a charge of +1 the defect has the localised electron. 78% of its orbital is on one Zr. The Zr's 6 bonds to O, of 2.15 to 2.26 Å, lengthen by between 0.01 and 0.32 Å.", "At a charge of 0 it or the atoms near it can rearrange, but the best such structure that was found misses being stable by 0.06 eV where it comes nearest: it has 6 O at 2.21 to 2.43 Å, where Sr had 8 O at 2.52 to 2.91 Å (of which 3 O are now 3.55 to 3.60 Å away), and lies 1.0 Å off the site.", "At a charge of +1 the defect can capture a hole from the valence-band top, which frees 4.74 eV. The atoms then move, by 2.2 amu^½ Å in mass-weighted distance, and give 1.08 eV to phonons, so the emission peaks at 3.66 eV. Of that relaxation, 0.37 eV is the correction for the cell's size, mostly for the ions' polarisation beyond it. The motion and its forces are only those within the cell. By the forces that set off that motion, the phonons' mean energy is 56 meV, and so the Huang–Rhys factor is 19. That makes the band 0.58 eV wide at half its height in the cold, and 0.65 eV at 300 K. The two states' parabolas cross 3.1 eV up, which is the classical barrier to capture without light. Any error in HSE06's gap passes into these energies. Stiff modes rule the phonons' mean energy, so the Huang–Rhys factor is a lower bound. This isn't the light of a transition within Zr's own d or f shells, which wasn't calculated. The hole is taken from its band's edge, though by this method it first traps itself in this crystal, by 0.58 eV, which would lower the zero-phonon line by as much. In our tests in GaN, this method's emission peaks were 0.15 to 0.9 eV too low.", "These further numbers aren't settled. By r²SCAN's own states, at +2, +1 and 0, without the trapped one, the metastable (+1/0) lies 0.47 eV below the conduction-band bottom, and (+2/0) lies 0.26 eV below the conduction-band bottom.", "These numbers aren't settled, and are only for information. With the Fermi level at the valence-band top, the formation energy came out at 2.71 eV or less at a charge of 0. A bound isn't a run's energy, but that of the next charge with a weakly bound carrier added.", "O₂ is taken as no richer than at 1000 K and 1 bar, and all else is at 0 K. With the Fermi level less than 3.67 eV above the valence-band top its energy is below zero, so it would form until it had pushed the Fermi level back."]}, "run_times": {"this_property": ["Our DFT code, r²SCAN single point (20 atoms, 36 k-points): 6 s on 4 vCPUs (Intel Xeon 6975P-C).", "Our DFT code, HSE06 single point with band energies (20 atoms, 24 k-points, bands at 7 k-points): 3.4 min on 16 vCPUs (Intel Xeon).", "Our DFT code, r²SCAN single point with band energies (20 atoms, 64 k-points, bands at 4 k-points): 8 s on 4 vCPUs (AMD EPYC 9R45).", "Our DFT code, r²SCAN DFPT Γ-point phonons, permittivity and Born charges with their ground state (20 atoms, 36 k-points, further k-points of its own for the field's response): 36 s on 16 vCPUs (Intel Xeon).", "pydefect, finite-size charge corrections, 19 runs: 2 to 4 s each on 4 vCPUs, summing to 46 s.", "Its runs, timed or not, include those on the perfect crystal, and any on an element, but not those behind its hull of competing phases."]}}